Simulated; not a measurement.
{"formula": "CaPtZn", "space_group": "Cmcm", "property": "relaxed structure and formation energy", "method": {"name": "r²SCAN", "program": "our DFT code", "known_error": "On alloys and other crystals with few anions or none in our tests, it missed measured formation enthalpies by 0.05 eV per atom and volumes by 1.5% on average. Its competing phases and elements may have used any of our builds. Put on one zero, their energies agreed within 0.13 meV per atom in nine of ten, but about one magnetic run in fifty ended in another state."}, "notes": ["A learned potential took the relaxation's first steps, and DFT finished it. No distortion of lower symmetry was looked for, except any that an order of spins or orbitals brings, so the crystal may be unstable against one.", "The values with spin–orbit coupling rest on a further run, with no atom moved. All the others leave it out. In our tests on six compounds, our DFT code and VASP differed by 0.01 eV per atom on average in the coupling's effect on the formation energy.", "The hull is built from a list of measured and predicted phases of these elements, in the same method. Most of those were relaxed by a learned potential and then loosely by DFT, which in a few left the potential's cell as it was.", "In our tests the cohesive energies of 22 transition metals missed by 0.4 eV per atom on average, and a compound carries its elements' errors in proportion.", "The states at the Fermi level are averaged over about 0.1 eV.", "The formation energy is relative to fcc Ca, fcc Pt and hcp Zn."], "structure": {"cell": {"a": 4.147, "b": 10.329, "c": 5.543}, "sites": [["Ca", "4c", 0, 0.2878, 0.25], ["Pt", "4c", 0, 0.5742, 0.25], ["Zn", "4a", 0, 0, 0]], "relaxed_in": "r²SCAN", "before_relaxation": {"source": "a calculated one from the Open Quantum Materials Database", "space_group": "Cmcm", "cell": {"a": 4.223, "b": 10.287, "c": 5.57}, "sites": [["Ca", "4c", 0, 0.288, 0.25], ["Pt", "4c", 0, 0.5757, 0.25], ["Zn", "4a", 0, 0, 0]]}}, "values": {"formation_energy_eV_per_atom": -0.81, "energy_above_hull_meV_per_atom": 52, "cohesive_energy_eV_per_atom": 3.89, "band_gap_eV": 0.0, "states_at_fermi_level_per_eV_per_atom": 0.37, "unenhanced_sommerfeld_coefficient_mJ_per_K2_per_mol_of_atoms": 0.87, "density_g_per_cm3": 8.41, "volume_Å3_per_atom": 19.78, "magnetic_order": "none", "formation_energy_with_spin_orbit_eV_per_atom": -0.782, "band_gap_with_spin_orbit_eV": 0.0, "states_at_fermi_level_with_spin_orbit_per_eV_per_atom": 0.38, "dimensions_of_bonding": 3, "is_polar": false, "nearest_neighbours_Å": {"Pt–Zn": 2.61, "Ca–Pt": 2.96}, "neighbours": {"Ca": "5 Pt (1 at 2.96, 2 at 3.03 and 2 at 3.12 Å), 6 Zn (2 at 3.28 and 4 at 3.32 Å) and 4 Ca at 3.55 Å", "Pt": "4 Zn at 2.61 Å, 5 Ca (1 at 2.96, 2 at 3.03 and 2 at 3.12 Å) and 2 Pt at 3.17 Å", "Zn": "4 Pt at 2.61 Å, 2 Zn at 2.77 Å and 6 Ca (2 at 3.28 and 4 at 3.32 Å) [distorted icosahedron]"}, "lowest_mixture_of_other_formulas": [{"formula": "Ca2Pt2Zn", "space_group": "Immm", "share_of_atoms": 0.556, "formation_energy_eV_per_atom": -0.952, "structure_is_by_analogy": true}, {"formula": "CaPtZn2", "space_group": "Pnma", "share_of_atoms": 0.444, "formation_energy_eV_per_atom": -0.679, "structure_is_from": "OQMD"}], "energy_above_that_mixture_meV_per_atom": 21}, "notes_on_the_results": {"notes": ["The crystal lies 52 meV per atom above another structure of this formula, one built by analogy with a form of CaPdZn, in space group Pnma. That structure has a formation energy of −0.862 eV per atom and 19.6 Å³ per atom, and is listed with 12 atoms in its primitive cell. On its own mesh of k-points, that structure's gap is zero in r²SCAN.", "No lower state came from starting with parallel spins."]}, "run_times": {"relaxation_and_ground_state": ["The learned potential PET-MAD, first guess at the structure, which DFT may not use (6 atoms): 8 s on 4 vCPUs (AMD EPYC).", "Our DFT code, r²SCAN single point, 5 runs (6 atoms): from 6 s (300 k-points, light settings) to 21 s (756 k-points) on 4 vCPUs (Intel Xeon), summing to 59 s.", "Our DFT code, r²SCAN relaxation (6 atoms, 320 k-points, 5 steps): 21 s on 4 vCPUs (Intel Xeon).", "Our DFT code, r²SCAN relaxation (6 atoms, 756 k-points, 4 steps): 12 s on 16 vCPUs (Intel Xeon).", "Our DFT code, r²SCAN single point with band energies (6 atoms, 384 k-points, bands at 301 k-points): 8 s on 16 vCPUs (Intel Xeon).", "Our DFT code, r²SCAN single point with density of states (6 atoms, 162 k-points, 1,296-point k-mesh for the density of states): 12 s on 4 vCPUs (Intel Xeon).", "Our DFT code, r²SCAN+SOC single point with density of states (6 atoms, 162 k-points, 1,296-point k-mesh for the density of states): 16 s on 16 vCPUs (Intel Xeon).", "Together these used 16 vCPU-minutes."]}}